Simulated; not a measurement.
{"formula": "Ti4Pd2Zn5", "space_group": "P2/m", "property": "magnetic moments under pressure", "method": {"name": "r²SCAN, from cells of slightly less and more volume with the shape and atoms relaxed, at 0 K", "program": "dft", "known_error": "In our tests of r²SCAN on three strongly magnetic metals, the net moment's fall with pressure was within 12% of the measured one in two of them, but three times too small in YFe₂, and in 29 crystals whose d ln m/d ln V was 1 or more, another meta-GGA found no magnetic order in half, and typically differed by a factor of two in the rest."}, "notes": ["The remaining notes are on the crystal's structure and ground state.", "r²SCAN can give a metal moments that are too large, or that the real one lacks, and can choose the wrong order."], "structure": {"cell": {"a": 6.761, "b": 2.778, "c": 9.039, "beta": 93.55}, "sites": [["Ti", "2m", 0.2143, 0, 0.5453], ["Ti", "2m", 0.3534, 0, 0.1056], ["Pd", "2n", 0.4419, 0.5, 0.3558], ["Zn", "1b", 0, 0.5, 0], ["Zn", "2n", 0.0646, 0.5, 0.2869], ["Zn", "2n", 0.2889, 0.5, 0.8339]], "relaxed_in": "r²SCAN", "starting_structure": "a calculated one from the Alexandria database"}, "values": {"log_moment_slope_with_log_volume": 1.04, "hydrostatic_bulk_modulus_GPa": 119}, "ground_state": {"method": "r²SCAN", "program": "dft", "energy_above_hull_meV_per_atom": 97, "magnetic_order": "ferrimagnetic"}, "notes_on_the_results": {"notes": ["With 2% less and more volume (steps of 0.02 in ln V), and the shape and atoms relaxed, in the same magnetic order, the pressure changes by +2.48 and −2.26 GPa, which is a bulk modulus of 119 GPa. Each 1% of volume changes a by 0.29%, b by 0.43% and c by 0.28%, and the angles too.", "The integral of the spin density's size, which is 0.39 μB per atom, changes by −2.04% when squeezed and by +2.11% when stretched, so d ln m/d ln V is 1.04. The net moment changes by +0.006 and −0.003 μB per formula unit."]}, "run_times": {"this_property": ["r²SCAN relaxation in a fixed cell, 7 runs (11 atoms, 528 k-points, spin-polarised): from 25 s to 1.7 min (both of those: 3 steps) on 16 vCPUs, summing to 7.8 min."]}}